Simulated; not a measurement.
{"formula": "Li3AgBr4", "space_group": "Pmn2_1", "property": "relaxed structure and formation energy", "method": {"name": "r²SCAN+rVV10", "program": "dft"}, "notes": ["A learned potential took the relaxation's first steps, and DFT finished it. No distortion of lower symmetry was looked for, except any that an order of spins or orbitals brings, so the crystal may be unstable against one.", "The hull is built from a list of measured and predicted phases of these elements, in the same method. Most of those were relaxed by a learned potential and then loosely by DFT, which in a few left the potential's cell as it was.", "In our tests the cohesive energies of 22 transition metals missed by 0.4 eV per atom on average, and a compound carries its elements' errors in proportion.", "A label such as Li1 counts that element's sites, in the structure's order.", "The formation energy is relative to bcc Li, fcc Ag and solid Br₂.", "Our list of phases has no other structure of this formula, so none was compared.", "r²SCAN+rVV10 puts Cu's and Ag's filled d levels too high, so such a compound's gap is typically 1 to 2 eV too narrow, and can close."], "values": {"formation_energy_eV_per_atom": -1.383, "energy_above_hull_meV_per_atom": 28, "cohesive_energy_eV_per_atom": 3.13, "band_gap_eV": 3.81, "gap_is_direct": true, "least_direct_gap_eV": 3.81, "density_g_per_cm3": 3.64, "volume_Å3_per_atom": 25.6, "magnetic_order": "none", "dimensions_of_bonding": 3, "is_polar": true, "nearest_neighbours_Å": {"Li–Br": 2.5, "Ag–Br": 2.69}, "neighbours": {"Li1": "4 Br (3 at 2.50 and 1 at 2.51 Å) [LiBr₄ tetrahedron, angles 105 to 112°]", "Li2": "4 Br (3 at 2.51 and 1 at 2.52 Å) [LiBr₄ tetrahedron]", "Ag": "4 Br (3 at 2.69 and 1 at 2.70 Å) [AgBr₄ tetrahedron]", "Br1": "3 Li at 2.51 Å and 1 Ag at 2.69 Å", "Br2": "3 Li (1 at 2.50 and 2 at 2.52 Å) and 1 Ag at 2.70 Å", "Br3": "3 Li (1 at 2.50 and 2 at 2.51 Å) and 1 Ag at 2.69 Å"}, "lowest_mixture_of_other_formulas": [{"formula": "LiBr", "space_group": "Fm-3m", "share_of_atoms": 0.75, "formation_energy_eV_per_atom": -1.736, "structure_is_from": "the Materials Project"}, {"formula": "AgBr", "space_group": "Fm-3m", "share_of_atoms": 0.25, "formation_energy_eV_per_atom": -0.436, "structure_is_from": "the Materials Project"}], "energy_above_that_mixture_meV_per_atom": 28}, "structure": {"cell": {"a": 8.37, "b": 7.235, "c": 6.762}, "sites": [["Li", "2a", 0, 0.171, 0], ["Li", "4b", 0.2492, 0.6661, 0.0017], ["Ag", "2a", 0, 0.8345, 0.4986], ["Br", "2a", 0, 0.1861, 0.6294], ["Br", "2a", 0, 0.8379, 0.0994], ["Br", "4b", 0.2377, 0.3412, 0.1307]], "relaxed_in": "r²SCAN+rVV10", "before_relaxation": {"source": "a calculated one from the Alexandria database", "space_group": "Pmn2_1", "cell": {"a": 8.454, "b": 7.419, "c": 6.883}, "sites": [["Li", "2a", 0, 0.1692, 0], ["Li", "4b", 0.2491, 0.6666, 0.0018], ["Ag", "2a", 0, 0.8348, 0.5026], ["Br", "2a", 0, 0.1845, 0.6295], ["Br", "2a", 0, 0.8387, 0.1033], ["Br", "4b", 0.2379, 0.343, 0.1302]]}}, "notes_on_the_results": {"notes": ["Through its 4 Br, each Li shares corners with 8 Li (Li–Br–Li 111 to 114°) and 4 Ag. Through its 4 Br, Ag shares corners with 12 Li.", "The relaxed crystal is itself among the listed phases, one from Alexandria.", "No moments survive from a start with parallel spins.", "The band gap is direct, at Γ."], "on_the_method": {"known_error": "On compounds with a large volume per atom in our tests, it missed measured formation enthalpies by 0.06 eV per atom and volumes by 1.7% on average. Its competing phases and elements may have used any of our builds. Put on one zero, their energies agreed within 0.13 meV per atom in nine of ten, but about one magnetic run in fifty ended in another state."}}, "run_times": {"relaxation_and_ground_state": ["The learned potential PET-MAD, first guess at the structure, which DFT may not use (16 atoms): 16 s on 4 vCPUs (AMD EPYC).", "r²SCAN+rVV10 single point (16 atoms, 24 k-points, spin-polarised): 25 s on 4 vCPUs (AMD EPYC).", "r²SCAN+rVV10 single point (16 atoms, 96 k-points): 8 s on 16 vCPUs (AMD EPYC).", "r²SCAN+rVV10 relaxation (16 atoms, 24 k-points, 4 steps): 10 s on 16 vCPUs (AMD EPYC).", "r²SCAN+rVV10 single point with band energies (16 atoms, 24 k-points, bands at 72 k-points): 13 s on 16 vCPUs (AMD EPYC).", "r²SCAN+rVV10 single point with band energies (16 atoms, 24 k-points, bands at 5 k-points): 14 s on 4 vCPUs (AMD EPYC).", "Together these used 12 vCPU-minutes."]}}